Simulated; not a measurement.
{"formula": "Li4Ta3NbO12", "space_group": "R3", "property": "refractive index and optical absorption", "method": {"name": "r²SCAN by independent particles, moved to HSE06's gap, without excitons, local fields, phonons or spin–orbit coupling", "program": "dft", "known_error": "In our tests on 54 crystals with direct gaps over 1.2 eV, it missed the refractive index measured below the gap by 3% on average, while Abbe numbers were about a quarter too high, and absorption near the edge was often only half the measured."}, "notes": ["The onsets share the error of HSE06's gap. In our tests on 35 oxides of early transition metals to which it gave over 4 eV, HSE06's gap was always wider than the measured one, mostly an edge of absorption, by 1.0 eV on average.", "The remaining notes are on the crystal's structure and ground state.", "In a wide-gap oxide of Ti, V, Nb, Ta, Mo or W, the gap in r²SCAN is typically 0 to 15% below the measured edge of absorption, by our tests."], "caution": "Some of these results are doubtful; see the notes after them.", "structure": {"cell": {"a": 5.136, "c": 27.638}, "sites": [["Li", "3a", 0, 0, 0], ["Li", "3a", 0, 0, 0.2489], ["Li", "3a", 0, 0, 0.4987], ["Li", "3a", 0, 0, 0.7482], ["Ta", "3a", 0, 0, 0.1405], ["Ta", "3a", 0, 0, 0.3905], ["Ta", "3a", 0, 0, 0.8904], ["Nb", "3a", 0, 0, 0.6402], ["O", "9b", 0.0459, 0.7025, 0.3567], ["O", "9b", 0.0469, 0.3439, 0.1067], ["O", "9b", 0.0469, 0.3436, 0.6066], ["O", "9b", 0.0471, 0.703, 0.8567]], "relaxed_in": "r²SCAN", "starting_structure": "an ordered model of a disordered alloy, made by putting other elements into a structure from the Materials Project or the Crystallography Open Database and relaxing it with the learned potential PET-OMat"}, "values": {"refractive_index_at_long_wavelengths": 2.1, "electronic_permittivity": 4.43, "refractive_index_at_589_nm": 2.16, "refractive_index_at_589_nm_by_polarisation": {"across c": 2.17, "along c": 2.13}, "birefringence_at_long_wavelengths": 0.038, "birefringence_at_589_nm": 0.041, "abbe_number": 29, "onset_of_direct_absorption_at_1_per_μm_eV": 5.25, "onset_above_band_gap_eV": 0.05, "onset_of_direct_absorption_at_10_per_μm_eV": 5.52, "direct_absorption_at_589_nm_per_μm": 0, "efficiency_of_an_ideal_solar_cell_0.5_μm_thick_by_direct_absorption_percent": 0.0}, "ground_state": {"method": "r²SCAN", "program": "dft", "energy_above_hull_meV_per_atom": 1, "magnetic_order": "none"}, "notes_on_the_results": {"notes": ["Every transition is moved up by 1.06 eV, which makes the least direct gap 5.24 eV, as in HSE06. The band gap in HSE06 is 5.21 eV, and without phonons nothing is absorbed between the two.", "The transition across r²SCAN's least direct gap, at Γ, is weak: its Kane energy 2|p|²/m is 0.37 eV, as a mean over polarisations (0.55 across c and 0.01 along c). Several states lie at each end, and the Kane energy is summed over those at one end. The first transition at that point whose mean Kane energy is 1 eV or more lies 0.72 eV higher.", "Some polarisation reaches 1 per μm at 5.24 eV, and at 5.32 eV all of them do, a spread of 0.08 eV. By axis, it is first reached at 5.24 eV across c and 5.32 eV along c.", "Up to 12 eV, the mean ε₂, smoothed, has peaks of 7.6 at 6.0 eV, 7.6 at 7.2 eV and 4.7 at 10.9 eV.", "Spin–orbit coupling, which is left out, narrows the band gap by 0.08 eV, and may move the onsets by as much."]}, "run_times": {"this_property": ["HSE06 single point with band energies (20 atoms, 32 k-points, bands at 4 k-points): 25 s on 16 vCPUs (AMD EPYC).", "r²SCAN single point with independent-particle optics, 2 runs (20 atoms, 98 k-points): 16 s (1 k-point for the optics, 52 empty bands) and 2.7 min (71 empty bands) on 4 vCPUs (AMD EPYC).", "Together these used 19 vCPU-minutes."]}}